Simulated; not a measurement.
{"fragment": "MoO2Br", "formula": "MoO2Br", "face": "hexagonal MoSi₂(10-11)", "about": "Part of a network of reactions for the thermal atomic layer deposition of MoSi2 on itself. The slab was cut from the crystal at rev-vdW-DF2's lattice (a = 4.612, c = 6.600 Å), and is 6.8 Å thick, with its lowest 45% of atoms held and Si outermost. In rev-vdW-DF2 it had the lowest surface energy, by only 0.7%, of 24 endings of 6 low-index faces that aren't polar, each in its smallest cell, at chemical potentials midway between those of the film's equilibria with its two neighbouring solids. In rev-vdW-DF2's tests of this slab with Cl, CO and an adatom, a finer k-mesh than the energies' moved an energy of adsorption by up to 0.02 eV (1.5%), a wider cell (where the site was the same) by 0.02 eV (1.3%), and more held layers by 0.03 eV (2.0%), where the percentages are of those energies' mean size. The solid MoSi2 of a cycle's reactions is the usual form, against which this one's static energy is +0.028 eV an atom in rev-vdW-DF2. The film is taken to be this form of the crystal, though it may grow in another, or be amorphous.", "method": "Plane-wave PAW DFT. rev-vdW-DF2 made the structures and vibrations, from starts that learned potentials proposed, and r²SCAN+rVV10, optB88-vdW and RPBE are single points on those structures. optB88-vdW is close kin to rev-vdW-DF2, so their agreement shows little, and RPBE has no dispersion, so it binds large fragments too weakly. A star marks what is adsorbed. Each fragment is alone in its cell on a clean face, where a film that grows is crowded and rough. Energies are electronic, with no zero-point energy unless they say so. The slab is Mo18Si42, with its lowest 27 atoms held, in a cell of 1.07 nm² by 22.5 Å, with a dipole correction. Its k-mesh is 2×2 shifted for structures and 3×3 for energies, which are extrapolated from a Gaussian smearing of 0.2 eV. Each energy had a search for lower electronic states. rev-vdW-DF2's also tested for a magnet, and the other methods have spin only where it found one. Free molecules and solids were relaxed in rev-vdW-DF2 too, in cells and meshes of their own, and each method has one cutoff for them and the slab. Atoms count as bonded within 1.22 times the sum of their covalent radii plus 0.1 Å, and hollows of different stacking aren't told apart. Wavenumbers are with the slab held still, so by the reduced mass the stretch of a bond to one of its atoms is too low, by up to about half where that atom is much the lighter.", "search": "The learned potential PET-MAD relaxed 112 starts, which were made by docking it at random sites. It then tried 64 changes to the lowest. Another learned potential relaxed 144 more starts. DFT relaxed 5 of the proposed structures.", "known_errors": ["Against 9 binding energies of H, O and small molecules on Ru, Rh and Ir, derived from measurements, the mean absolute error was 0.33 eV (29% of the mean size) in rev-vdW-DF2, 0.49 (43%) in r²SCAN+rVV10, 0.33 (29%) in optB88-vdW and 0.29 (25%) in RPBE. In rev-vdW-DF2, all of them were too strong. RPBE's error is mostly that of NH₃ and two alkanes, which it binds too weakly or not at all. In rev-vdW-DF2, 7 differences between them of over 0.2 eV (0.61 on average) were 25% off, and 100% had the right sign. So rev-vdW-DF2 missed our pass mark (0.2 eV and 25%, with differences under 50% off and 85% right in sign). Trends between faces are barely tested. No measured case had a halogen, a precursor or a large ligand, or was on Mo or a compound.", "In all 26 whole reactions that were checked against tabulated enthalpies (of metal halides, carbonyls and RuO₄), all four methods put the way from the gaseous precursor to the film too far uphill, by a mean 1.6 to 1.9 eV a molecule (47% to 57% of the mean size). Their spread doesn't show this error, and how it's shared among the steps is unknown.", "A random 75 early fragments were searched again, about three times as hard and from another seed. In rev-vdW-DF2 that found a state over 0.1 eV lower (3% of a mean formation energy) in 6 of them, by at most 0.8 eV. The larger ones among them had had about 50 to 65 starts on PET-MAD, where later ones have 112."], "first_starts_that_became_something_else_on_PET-MAD": {"MoO2* + Br*": 4, "MoOBr* + O*": 2, "MoO* + Br* + O*": 1}, "adsorption_energy_eV": {"reaction": "MoO2Br(g) → MoO2Br*", "unpaired_electrons_in_the_gas": 1, "rev-vdW-DF2": -4.82, "r²SCAN+rVV10": -5.17, "optB88-vdW": -4.83, "RPBE": -3.26, "range": "1.91 eV, 42% of their mean size (0.35 eV without RPBE)", "signs": "agree"}, "formation_energy_eV": {"reaction": "Mo(solid) + HBr(g) + 2 H2O(g) → MoO2Br* + 2.5 H2(g)", "rev-vdW-DF2": -3.11, "r²SCAN+rVV10": -3.3, "optB88-vdW": -3.43, "RPBE": -2.03, "range": "1.40 eV, 47% of their mean size (0.32 eV without RPBE)", "signs": "agree"}, "desorption": {"about": "Whole, by detailed balance with an ideal gas, assuming that every collision sticks with no barrier, on 15 sites a nm². It may react sooner. The adsorbate's atoms vibrate harmonically on a rigid slab, with imaginary modes and those under 50 cm⁻¹ raised to that, which understates the entropy of what is loosely bound.", "°C": [200, 300, 400], "rev-vdW-DF2_zero_point_change_on_adsorbing_eV": 0.04, "free_energy_of_adsorption_at_10_Pa_eV": {"rev-vdW-DF2": [-3.3, -2.99, -2.69], "r²SCAN+rVV10": [-3.65, -3.34, -3.04], "optB88-vdW": [-3.31, -3.01, -2.7], "RPBE": [-1.74, -1.44, -1.13]}, "log10_rate_constant_per_s": {"rev-vdW-DF2": [-31.4, -22.6, -16.5], "r²SCAN+rVV10": [-35.1, -25.7, -19.1], "optB88-vdW": [-31.5, -22.7, -16.6], "RPBE": [-14.8, -8.9, -4.8], "range": [20.3, 16.8, 14.3], "range_without_RPBE": [3.7, 3.1, 2.6]}}, "in_rev-vdW-DF2": {"bonded": "Mo to 2 Mo and 3 Si; O to 1 Si; O to 1 Mo and 1 Si", "bonds_to_the_slab_Å": {"Mo1–Si(s)": [2.46, 2.94, 3.1], "Mo1–Mo(s)": [2.79, 2.82], "O3–Si(s)": [1.68], "O4–Si(s)": [1.73], "O4–Mo(s)": [2.18]}, "own_bonds_Å": {"Mo1–Br2": 2.43, "Mo1–O3": 1.94, "Mo1–O4": 1.99}, "bader_charge_e": -1.77, "bader_charges_e": {"Mo1": 1.28, "Br2": -0.41, "O3": -1.32, "O4": -1.32}, "work_function_eV": {"clean": 5.07, "with_it": 5.18}, "d_band_centre_of_the_bonded_atoms_when_clean_eV": -0.19, "largest_move_of_a_slab_atom_Å": 0.5, "wavenumbers_cm-1": "38 51 99 137 186 256 282 331 403 484 590 622", "poses_and_their_eV_above_it_on_the_structures_mesh": [["Mo to 2 Mo and 3 Si; O to 1 Si; O to 1 Mo and 1 Si", 0.0], ["Mo to 2 Mo and 2 Si; O to 1 Mo and 1 Si (×2)", 0.03], ["Mo to 2 Mo and 3 Si; Br to 1 Si; O to 1 Si; O to 1 Mo and 1 Si", 0.14], ["Mo to 2 Mo and 2 Si; Br to 1 Si; O to 1 Mo and 1 Si", 0.5], ["Mo to 1 Mo and 4 Si; O to 1 Si (×2)", 0.65]], "structure_Å": "Mo1 0.00 0.00 0.83; Br2 1.05 0.96 2.80; O3 -0.94 -1.69 0.92; O4 -1.79 0.83 0.58; Mo(s) 0.57 -1.02 -1.74; Mo(s) -0.85 1.79 -1.14; Si(s) 1.64 1.17 -0.59; Si(s) -1.61 -2.29 -0.50; Si(s) 2.52 -1.31 0.09; Si(s) -3.38 0.32 0.12"}, "run_times": ["a search for a fragment's poses with the learned potential PET-MAD (64 atoms): 513 s on 16 vCPUs (Intel Xeon).", "relaxations with a learned potential, and not DFT (64 atoms): 20 s on one shared H100.", "rev-vdW-DF2 relaxation of a slab, 6 runs (60 to 64 atoms): 35 to 238 s each on 16 vCPUs (AMD EPYC, Intel Xeon).", "rev-vdW-DF2 single point on a slab, with a search for lower electronic states, 4 runs (60 to 64 atoms): 17 to 362 s each on 16 vCPUs (AMD EPYC, Intel Xeon).", "r²SCAN+rVV10 single point on a slab, with a search for lower electronic states, 2 runs (60 to 64 atoms): 61 to 177 s each on 16 vCPUs (AMD EPYC, Intel Xeon).", "optB88-vdW single point on a slab, with a search for lower electronic states, 2 runs (60 to 64 atoms): 54 to 101 s each on 16 vCPUs (AMD EPYC, Intel Xeon).", "RPBE single point on a slab, with a search for lower electronic states, 2 runs (60 to 64 atoms): 34 to 59 s each on 16 vCPUs (Intel Xeon).", "rev-vdW-DF2 force constants of an adsorbate by finite differences in the DFT code (64 atoms): 411 s on 16 vCPUs (AMD EPYC)."]}